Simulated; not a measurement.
{"formula": "Ba2TiOF6", "space_group": "Cc", "property": "Seebeck coefficient against doping and temperature", "of": {"carriers": "electrons"}, "method": {"name": "Boltzmann equation at a constant relaxation time, on r²SCAN's bands with spin–orbit coupling", "program": "The DFT code and BoltzTraP2 26.3.1"}, "notes": ["BoltzTraP2 interpolated the bands from 116 k-points that symmetry leaves distinct, and misses further points near the edges by about 1 meV.", "Each mass is that of one parabolic band with as many electrons and the same conductivity or Seebeck coefficient.", "While one sign of carrier conducts, the coefficient depends on how the relaxation time changes with energy, and not on its length. The second set of values has scattering in proportion to the density of states, which in doped crystals missed measurements by more, nearly always falling short, and sometimes had the wrong sign.", "Doping only moves the Fermi level in the static crystal's bands, which is crude at 10²¹ per cm³. Phonon drag and polarons are left out, and whether the crystal can be so doped or so heated isn't calculated.", "The remaining notes are on the crystal's structure and ground state.", "In a wide-gap oxide of Ti, V, Nb, Ta, Mo or W, the gap in r²SCAN is typically 0 to 15% below the measured edge of absorption, by our tests."], "caution": "Some of these results are doubtful; see the notes after them.", "values": {"net_doping_per_cm3": [1e+18, 1e+19, 1e+20, 1e+21], "seebeck_coefficient_microvolt_per_K": {"300 K": [-838, -640, -442, -249], "600 K": [-970, -772, -573, -378], "900 K": [-990, -791, -593, -393]}, "seebeck_coefficient_with_scattering_by_density_of_states_microvolt_per_K": {"300 K": [-909, -714, -518, -342], "600 K": [-1060, -862, -663, -464], "900 K": [-1042, -843, -644, -443]}, "seebeck_coefficient_by_axis_microvolt_per_K": {"best conducting": {"300 K": [-844, -646, -449, -258], "600 K": [-985, -787, -589, -393], "900 K": [-997, -799, -600, -400]}, "second": {"300 K": [-812, -614, -415, -212], "600 K": [-823, -624, -425, -222], "900 K": [-830, -631, -432, -229]}, "third": {"300 K": [-809, -611, -412, -209], "600 K": [-822, -624, -425, -222], "900 K": [-830, -631, -433, -230]}}, "conductivity_over_relaxation_time_1e18_per_ohm_m_s": {"300 K": [0.00082, 0.0082, 0.081, 0.75], "600 K": [0.00086, 0.0086, 0.086, 0.87], "900 K": [0.0012, 0.012, 0.12, 1.2]}, "conductivity_over_relaxation_time_by_axis_1e18_per_ohm_m_s": {"best conducting": {"300 K": [0.002, 0.02, 0.2, 1.8], "600 K": [0.0023, 0.023, 0.23, 2.4], "900 K": [0.0034, 0.034, 0.34, 3.5]}, "second": {"300 K": [0.00027, 0.0027, 0.027, 0.25], "600 K": [0.00014, 0.0013, 0.013, 0.12], "900 K": [8.7e-05, 0.00087, 0.0087, 0.081]}, "third": {"300 K": [0.00022, 0.0022, 0.022, 0.2], "600 K": [0.00011, 0.0011, 0.011, 0.1], "900 K": [7.2e-05, 0.00071, 0.0071, 0.066]}}, "fermi_level_above_the_conduction_band_bottom_eV": {"300 K": [-0.21, -0.15, -0.09, -0.03], "600 K": [-0.45, -0.33, -0.21, -0.09], "900 K": [-0.7, -0.52, -0.35, -0.16]}, "conductivity_mass_in_electron_masses": {"300 K": [34, 34, 35, 38], "600 K": [33, 33, 33, 32], "900 K": [24, 24, 24, 23]}, "seebeck_mass_in_electron_masses": {"300 K": [14, 14, 14, 14], "600 K": [20, 20, 20, 20], "900 K": [16, 16, 16, 15]}, "highest_power_factor_over_relaxation_time_1e10_W_per_m_K2_s": {"300 K": 4.6, "600 K": 12, "900 K": 19}, "doping_at_that_power_factor_per_cm3": {"300 K": 1e+21, "600 K": 1e+21, "900 K": 1e+21}, "seebeck_coefficient_at_that_power_factor_microvolt_per_K": {"300 K": -249, "600 K": -378, "900 K": -393}, "gap_of_these_bands_eV": 4.45}, "structure": {"cell": {"a": 11.411, "b": 9.306, "c": 7.224, "beta": 126.73}, "sites": [["Ba", "4a", 0, 0.1203, 0], ["Ba", "4a", 0.2027, 0.3265, 0.655], ["Ti", "4a", 0.3767, 0.0063, 0.569], ["O", "4a", 0.3723, 0.0632, 0.7934], ["F", "4a", 0.0018, 0.1456, 0.3719], ["F", "4a", 0.0584, 0.4053, 0.1771], ["F", "4a", 0.1872, 0.0863, 0.8903], ["F", "4a", 0.2814, 0.1823, 0.3906], ["F", "4a", 0.3165, 0.4585, 0.0477], ["F", "4a", 0.4769, 0.1687, 0.209]], "relaxed_in": "r²SCAN", "starting_structure": "a measured one from the Crystallography Open Database"}, "ground_state": {"method": "r²SCAN", "program": "dft", "energy_above_hull_meV_per_atom": 7, "magnetic_order": "none"}, "notes_on_the_results": {"notes": ["The electrons are so heavy that they may hop rather than move in bands, which the calculation assumes.", "The bands have a gap of 4.45 eV, against a gap of 4.45 eV without spin–orbit coupling.", "Within 0.3 eV of their bottom, the conduction bands have minima at Γ (one valley), at the zone-boundary point k = (0, 1, 0) (one valley, 0.02 eV higher), at the zone-boundary point k = (0, 1, 0) (one valley, 0.08 eV higher) and at the zone-boundary point k = (0, 1, 0) (one valley, 0.13 eV higher). Here k is in the reciprocal axes of the conventional cell. Valleys with a barrier of under 15 meV between them count as one.", "The values without an axis are for grains of all orientations side by side. In so low a symmetry the axes are the conductivity's principal ones, which are found anew at each doping and temperature. It can conduct under 5% as well along the second and along the third as it does at best, so the coefficient there is of little use.", "The highest power factor is sought among the dopings of 10¹⁷ to 10²¹ per cm³ that give the coefficient the carriers' own sign, and leave the Fermi level within 0.5 eV of the gap. At 300, 600 and 900 K it is still rising at one of those limits."], "on_the_method": {"known_error": "In our only tests with gaps over 1 eV in r²SCAN, on three oxides and TiCoSb, whose gaps reach 2.2 eV, it fell short of all 14 measured coefficients, typically by a third."}}, "run_times": {"this_property": ["r²SCAN+SOC single point with band energies, 2 runs (20 atoms, 32 k-points): 45 s (bands at 39 k-points) and 93 s (bands at 105 k-points) on 16 vCPUs (AMD EPYC).", "BoltzTraP2, band interpolation and Boltzmann transport (20 atoms, 42 bands, 116 irreducible k-points): 7 s on 4 vCPUs (AMD EPYC).", "BoltzTraP2, band interpolation and search for valleys (20 atoms, 42 bands, 116 irreducible k-points): 2 s on 4 vCPUs (AMD EPYC).", "Together these used 37 vCPU-minutes."]}}